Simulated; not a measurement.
{"formula": "AgGa3As2Se2", "space_group": "P-4m2", "property": "point defect", "of": {"defect": "C on As's site"}, "method": {"name": "DD-RSH-CAM supercell at one k-point, with the atoms held where r²SCAN left them after a search in PBEsol, and corrected for its size", "program": "VASP 6.6.1, with our DFT code for the band gap and the permittivities, and pydefect 0.10.1 for the correction", "known_error": "Four deep acceptors' levels were 0.4 to 1.2 eV deeper than measured."}, "notes": ["Those differ slightly, which adds to the error of any difference between the runs, and can by itself fail a check.", "Only the nearest neighbours are listed, so longer bonds may be left out.", "A shallow level's depth isn't the hybrid's own, since the model takes its mass and permittivity from the study in r²SCAN.", "The remaining notes are on the crystal's structure and ground state.", "r²SCAN puts Cu's and Ag's filled d levels too high, so such a compound's gap is typically 0.6 to 1.1 eV too narrow, and can close."], "caution": "Some of these results are doubtful; see the notes after them.", "structure": {"cell": {"a": 3.992, "c": 11.979}, "sites": [["Ag", "1a", 0, 0, 0], ["Ga", "1d", 0, 0, 0.5], ["Ga", "2f", 0.5, 0.5, 0.2637], ["As", "2g", 0, 0.5, 0.3815], ["Se", "2g", 0, 0.5, 0.855]], "relaxed_in": "r²SCAN", "starting_structure": "a calculated one, made by putting other elements into a structure from the Materials Project or the Crystallography Open Database and relaxing it with the learned potential PET-OMat"}, "values": {"host_band_gap_eV": 1.19, "stable_charges": [0, -1], "transition_levels": [{"charges": "0/-1", "above_valence_band_eV": 0.05, "below_conduction_band_eV": 1.14, "kind": "shallow acceptor"}]}, "ground_state": {"method": "r²SCAN", "program": "our DFT code", "energy_above_hull_meV_per_atom": 16, "magnetic_order": "none"}, "notes_on_the_results": {"notes": ["Charges from +1 to −1 were calculated, in a supercell of 64 atoms whose images lie 11.3 Å apart. There, at one mean-value k-point, away from Γ, VASP relaxed six defect structures with PBEsol, and then, with r²SCAN, the best at each charge that the defect held. A relaxation stops, often at its first step in the second functional, once it is predicted to gain under 4 meV more in the first or 8 meV in the second, and that gain is counted. One that runs out of steps may have up to 50 meV left. The size correction (after Kumagai and Oba) uses a static permittivity of 10.4 to 11.9 by axis, from our DFT code's perturbation theory with r²SCAN. That functional gives this crystal a direct gap of only 0.45 eV, so the permittivity is a rough one, from a coarse k-mesh that avoids the points of high symmetry.", "VASP then ran DD-RSH-CAM on two of the defect's structures and on the perfect cell, with the atoms held. Those are the states that were stable in r²SCAN or might become so, and the hybrid hasn't tested any other charge. The valence-band top is the perfect cell's highest level, moved by r²SCAN's step from its k-point to the true top, and the gap of 1.2 eV is DD-RSH-CAM's by our DFT code. DD-RSH-CAM's share of exact exchange falls from 100% at short range to 10% at long range, which is the inverse of the crystal's electronic permittivity, and is half way between at 0.4 Å.", "As the Fermi level rises through the gap, the defect's charge goes from 0 to −1. (0/−1) is shallow: no deeper state of its hole was found, and a hydrogen-like model with a calculated band mass of 0.5 free-electron masses binds it by roughly 0.053 eV. No positive state was found to be stable in the gap.", "Counting from the valence-band top, the study from r²SCAN's energies, in HSE06's gap of 0.9 eV, has (0/−1) shallow, about 0.053 eV from the valence-band top by a hydrogen-like model.", "At a charge of −1, it has 4 Ga at 2.03 Å, where As had 4 Ga at 2.45 Å.", "In DD-RSH-CAM some of the charge is in a band at a charge of 0, so that state is left out.", "These further numbers aren't settled. A state at a charge of 0 isn't counted, since some of the charge is in a band. If it is counted, then by DD-RSH-CAM's own states, at 0 and −1, (0/−1) lies 0.15 eV above the valence-band top. The energy of so spread a hole depends on the cell. At its one k-point, the perfect crystal's highest filled level lies 0.11 eV below the valence-band top, and the hole gains up to 0.16 eV by exchange with itself."]}, "run_times": {"this_property": ["Our DFT code, r²SCAN DFPT permittivity and Born charges with their ground state (8 atoms, 196 k-points, further k-points of its own for the field's response): 2.4 min on 4 vCPUs (AMD EPYC 9R45).", "Our DFT code, RPA@r²SCAN dielectric matrix at one q-point with its ground state (8 atoms, 4 k-points, 796 empty bands, 150 eV screening cutoff): 18 s on 16 vCPUs (AMD EPYC).", "Our DFT code, DD-RSH-CAM single point (8 atoms, 147 k-points): 89 s on 16 vCPUs (AMD EPYC).", "Our DFT code, DD-RSH-CAM's screened stand-in single point with band energies (8 atoms, 147 k-points, bands at 1 k-point): 72 s on 16 vCPUs (AMD EPYC).", "Our DFT code, r²SCAN single point (8 atoms, 50 k-points): 8 s on 4 vCPUs (AMD EPYC).", "Our DFT code, HSE06 single point with band energies (8 atoms, 147 k-points, bands at 1 k-point): 65 s on 16 vCPUs (AMD EPYC).", "Our DFT code, HSE06 single point (8 atoms, 147 k-points): 44 s on 16 vCPUs (AMD EPYC).", "Our DFT code, r²SCAN single point with band energies (8 atoms, 150 k-points, bands at 4 k-points): 10 s on 4 vCPUs (AMD EPYC).", "Our DFT code, r²SCAN DFPT permittivity and Born charges with their ground state (8 atoms, 50 k-points): 4.7 min on 4 vCPUs (AMD EPYC).", "Our DFT code, r²SCAN DFPT Γ-point phonons with their ground state (8 atoms, 50 k-points): 18 min on 4 vCPUs (AMD EPYC).", "pydefect, finite-size charge corrections, 6 runs: 2 to 3 s each on 4 vCPUs, summing to 14 s.", "Its runs, timed or not, include those on the perfect crystal, and the semilocal search for the defect's structures."]}}